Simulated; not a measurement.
{"formula": "Na2Ba6Mn2Ru2O17", "space_group": "P6_3/mmc", "property": "magnetic ground state among collinear orders", "method": {"name": "r²SCAN+U (U = 1.7 eV on Mn)", "program": "dft", "known_error": "On oxides and halides with a U in our tests, it told rightly whether a magnet has a net moment or is an antiferromagnet in 158 of 184, missed measured ordered moments by 0.3 μB on average, and gave an order to 10 of 11 that really have none. Its competing phases and elements may have used any of our builds. Put on one zero, their energies agreed within 0.13 meV per atom in nine of ten, but about one magnetic run in fifty ended in another state."}, "notes": ["The moments are spins alone, and a site's is that within a sphere whose radius is about 0.4 of its atom's shortest bond. That holds only a third to three quarters of a 4d or 5d ion's spin.", "A label such as O3 counts that element's sites, in the structure's order."], "caution": "Some of these results are doubtful; see the notes after them.", "structure": {"cell": {"a": 5.829, "c": 29.61}, "sites": [["Na", "4e", 0, 0, 0.1245], ["Ba", "2a", 0, 0, 0], ["Ba", "2b", 0, 0, 0.25], ["Ba", "4f", "1/3", "2/3", 0.0924], ["Ba", "4f", "1/3", "2/3", 0.6784], ["Mn", "4f", "1/3", "2/3", 0.5524], ["Ru", "4f", "1/3", "2/3", 0.2046], ["O", "4f", "1/3", "2/3", 0.0039], ["O", "6h", 0.4876, 0.9752, 0.25], ["O", "12k", 0.1774, 0.3548, 0.1701], ["O", "12k", 0.1769, 0.3538, 0.5734]], "relaxed_in": "r²SCAN+U (U = 1.7 eV on Mn)", "starting_structure": "a measured one from the Crystallography Open Database"}, "values": {"magnetic_order": "antiferromagnetic", "kind_of_order_is_decided_in_this_method": true, "net_moment_μB_per_formula_unit": 0.0, "site_moments_μB": {"Mn": [1.53, -1.53], "Ru": [1.39, -1.39], "O3": [0.2, -0.2], "O4": [0.03, -0.03]}, "list_of_orders_from_another_structure_or_filling": [{"order": "the ground state's order (spins opposed in all of the Ru–Ru pairs at 2.46 Å, 2/3 of the Mn–Mn pairs at 4.58 Å and 2/3 of the Mn–Ru pairs at 5.66 Å)", "energy_meV_per_magnetic_atom": -48}, {"order": "spins opposed in all of the Ru–Ru pairs at 2.46 Å, 1/3 of the Mn–Mn pairs at 4.58 Å and 2/3 of the Mn–Ru pairs at 5.66 Å", "energy_meV_per_magnetic_atom": -47}, {"order": "spins opposed in all of the Ru–Ru pairs at 2.46 Å, 1/3 of the Mn–Mn pairs at 4.58 Å and 1/3 of the Mn–Ru pairs at 5.66 Å", "energy_meV_per_magnetic_atom": -47}, {"order": "Mn opposed to Ru (spins opposed in none of the Ru–Ru pairs at 2.46 Å, none of the Mn–Mn pairs at 4.58 Å and all of the Mn–Ru pairs at 5.66 Å) (1.0 μB on Ru)", "energy_meV_per_magnetic_atom": -0.4}, {"order": "parallel spins (1.0 μB on Ru)", "energy_meV_per_magnetic_atom": 0}]}, "ground_state": {"method": "r²SCAN+U", "program": "dft", "energy_above_hull_meV_per_atom": 0}, "notes_on_the_results": {"notes": ["By their coarse meshes of k-points, the list's energies can be several meV off.", "The runs in the list of orders had another structure, spin state or filling of the orbitals than the ground state, so their energies don't measure the coupling of its spins.", "Spins are opposed in all of the Ru–Ru pairs at 2.69 Å.", "This is the lowest state found from 32 collinear starts. The list's distances and energies, per Mn or Ru atom, are from rougher runs with fewer k-points, on the structure to which parallel spins first relaxed. With the two compared states relaxed and with the full k-points, this state lies 29 meV per Mn or Ru atom below parallel spins. The list leaves out further states, from −47 up.", "Parallel spins gain 59 meV per Mn or Ru atom by a distortion that changes the crystal's symmetry, to which an opposed order led, and the comparison allows for that.", "The electrons with a U may settle in several states, and this is the lowest that a search found in this cell.", "The crystal has moments on Ru, which has no U, and in our tests on such compounds the gap in r²SCAN+U was typically a third of HSE06's.", "The ground state leaves out spin–orbit coupling, which is strong on Ru, and can change or remove the moments, and with them the order and any gap."]}}